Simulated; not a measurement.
{"formula": "WS2", "space_group": "R3m", "property": "point defect", "of": {"defect": "Cl on S's site", "site": ["S", "3a", 0, 0, 0.4168]}, "method": {"name": "HSE06 supercell at one k-point, with the atoms held where r²SCAN+rVV10 left them after a search in PBEsol, and corrected for its size", "program": "VASP 6.6.1, with our DFT code for the band gap and the permittivities, our DFT code for the step to the valence-band top, and pydefect 0.10.1 for the correction", "known_error": "Twenty donors' levels were 0.13 eV from measured ones on average, but the eight deeper than 0.1 eV were 0.3 off and the worst 1.2. Any check of this hybrid's levels against measurement, here or in the notes, used r²SCAN's step from the supercell's highest filled level to the valence-band top. None was repeated with the hybrid's own step, which is used here. That step is calculated in our DFT code, and is taken to be the same in VASP."}, "notes": ["Only the nearest neighbours are listed, so longer bonds may be left out.", "The remaining notes are on the crystal's structure and ground state.", "The gap in r²SCAN+rVV10 is typically 20 to 30% too narrow, by our tests.", "With spin–orbit coupling a gap in r²SCAN+rVV10 is usually too narrow, so it needn't be nearer the real one than the gap without."], "caution": "Some of these results are doubtful; see the notes after them.", "values": {"host_band_gap_eV": 1.61, "stable_charges": [1, 0, -1], "transition_levels": [{"charges": "+1/0", "above_valence_band_eV": 1.19, "below_conduction_band_eV": 0.42}, {"charges": "0/-1", "above_valence_band_eV": 1.51, "below_conduction_band_eV": 0.1}]}, "structure": {"cell": {"a": 3.172, "c": 18.714}, "sites": [["W", "3a", 0, 0, 0], ["S", "3a", 0, 0, 0.2499], ["S", "3a", 0, 0, 0.4168]], "relaxed_in": "r²SCAN+rVV10", "starting_structure": "a measured one from the Crystallography Open Database"}, "ground_state": {"method": "r²SCAN+rVV10", "program": "our DFT code", "energy_above_hull_meV_per_atom": 0, "magnetic_order": "none"}, "notes_on_the_results": {"notes": ["Charges from +1 to −1 were calculated, in a supercell of 48 atoms whose images lie 9.6 Å apart. There, at one mean-value k-point, away from Γ, VASP relaxed ten defect structures with PBEsol, and then, with r²SCAN+rVV10, the best at each charge that the defect held. A relaxation stops, often at its first step in the second functional, once it is predicted to gain under 4 meV more in the first or 8 meV in the second, and that gain is counted. One that runs out of steps may have up to 50 meV left. The size correction (after Kumagai and Oba) uses a static permittivity of 5.5 to 13.4 by axis. Of two sites it is on the one that is lowest at a charge of +1, by 0.00 eV in PBEsol. Its other charges were started only there, and on another site its levels may differ.", "VASP then ran HSE06 on three of the defect's structures and on the perfect cell, with the atoms held. Those are the states that were stable in r²SCAN or might become so, and the hybrid hasn't tested any other charge. The valence-band top is the perfect cell's highest level, moved by HSE06's own step from its k-point to the true top, and the gap of 1.6 eV is HSE06's by our DFT code. These values leave out spin–orbit coupling, which narrows the ground state's gap by 0.13 eV. The step from the perfect cell's highest filled level to the valence-band top is 0.62 eV, by two HSE06 runs in our DFT code on r²SCAN+rVV10's structures: the perfect supercell at its one k-point, and the crystal's own cell on a k-mesh. Having only one k-point shifts that level, usually downwards through the exact exchange, and counting the step from it cancels that error.", "As the Fermi level rises through the gap, the defect's charge goes from +1 to 0, then −1. (+1/0) lies 1.19 eV above the valence-band top and 0.42 eV below the conduction-band bottom. (0/−1) lies 1.51 eV above the valence-band top and 0.10 eV below the conduction-band bottom.", "Counting from the valence-band top, the study from r²SCAN+rVV10's energies, in the same gap, has (+1/0) at 1.12 eV; (0/−1) at 1.46 eV.", "At a charge of +1, it has 3 W at 2.45 Å, where S had 3 W at 2.41 Å. At a charge of 0, with one unpaired electron and 49% of the atoms' spin on one W, it has 3 W at 2.46 to 2.68 Å, where S had 3 W at 2.41 Å. At a charge of −1, it has 2 W at 2.49 Å and 2 S at 2.92 Å, where S had 3 W at 2.41 Å, and lies 0.5 Å off the site.", "The level (0/−1) lies so near the conduction-band bottom that the charge −1 may not be stable."]}, "run_times": {"this_property": ["Our DFT code, r²SCAN single point, 2 runs (3 atoms): 2 s (196 k-points) and 3 s (722 k-points) on 4 vCPUs (AMD EPYC).", "Our DFT code, r²SCAN single point with band energies, 3 runs (3 atoms): from 3 s (196 k-points, bands at 37 k-points) to 4 s (196 k-points, bands at 151 k-points) on 4 vCPUs (AMD EPYC), summing to 10 s.", "Our DFT code, HSE06 single point with band energies (3 atoms, 432 k-points, bands at 2 k-points): 15 s on 16 vCPUs (AMD EPYC).", "Our DFT code, r²SCAN DFPT Γ-point phonons, permittivity and Born charges with their ground state (3 atoms, 338 k-points, further k-points of its own for the field's response): 11 s on 4 vCPUs (AMD EPYC).", "pydefect, finite-size charge corrections, 11 runs: 2 s each on 4 vCPUs (AMD EPYC), summing to 22 s.", "Our DFT code, HSE06 single point of the perfect supercell for the step to the valence-band top (48 atoms, 1 k-point): 11 s on 16 vCPUs (Intel Xeon).", "Our DFT code, HSE06 single point with band edges for the step to the valence-band top (3 atoms, 324 k-points): 8 s on 16 vCPUs (Intel Xeon).", "Its runs, timed or not, include those on the perfect crystal, and the semilocal search for the defect's structures."]}}